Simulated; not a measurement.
{"formula": "Li2CO3", "space_group": "C2/c", "property": "electronic permittivity and Born charges", "method": {"name": "HSE06 perturbation theory, with the ions held, on the structure from r²SCAN", "program": "dft", "known_error": "In our tests of HSE06 on 19 crystals without moments, the electronic permittivity was typically 2% from the measured one, and at worst 35% too low."}, "notes": ["The indices and the reflectance, at normal incidence, hold well below the gap and above the vibrations, and the polarisability is by Clausius and Mossotti's relation. A single permittivity is a mean over directions, and the single index and the reflectance follow from the mean electronic permittivity. The principal indices are listed lowest first, and the birefringence is their spread.", "Tensors have x along a and y in the plane of a and b, and a Born tensor is that of the atom at its site's listed position, with a row for each direction of the field. An element's sites are numbered in the structure's order.", "The structure's stability wasn't tested in HSE06.", "The remaining notes are on the crystal's structure and ground state.", "The gap in r²SCAN is typically 20 to 30% too narrow, by our tests."], "caution": "The crystal's structure or ground state is in some doubt; see the notes after the results.", "structure": {"cell": {"a": 8.313, "b": 4.971, "c": 6.127, "beta": 114.12}, "sites": [["Li", "8f", 0.1971, 0.0523, 0.3368], ["C", "4e", 0, 0.5659, 0.25], ["O", "4e", 0, 0.8219, 0.25], ["O", "8f", 0.1467, 0.4352, 0.3135]], "relaxed_in": "r²SCAN", "starting_structure": "a measured one from the Crystallography Open Database"}, "values": {"electronic_permittivity": 2.3, "refractive_index": 1.52, "principal_refractive_indices": [1.421, 1.56, 1.56], "birefringence": 0.14, "reflectance_below_the_gap": 0.042, "electronic_polarisability_Å3_per_formula_unit": 4.16, "electronic_permittivity_tensor": [[2.39, 0, 0.13], [0, 2.43, 0], [0.13, 0, 2.06]], "born_charges_e": [{"site": "Li", "mean": 1.06, "tensor": [[1.09, -0.09, 0.07], [0.08, 1.1, -0.04], [0.04, -0.02, 1.0]]}, {"site": "C", "mean": 2.11, "tensor": [[2.69, 0, 0.71], [0, 2.88, 0], [0.72, 0, 0.75]]}, {"site": "O1", "mean": -1.39, "tensor": [[-1.11, 0, -0.13], [0, -2.3, 0], [-0.13, 0, -0.75]]}, {"site": "O2", "mean": -1.42, "tensor": [[-1.89, 0.52, -0.36], [0.54, -1.38, 0.21], [-0.33, 0.19, -1.0]]}]}, "measured": ["The measured refractive index is 1.567, for visible light polarised along b, on a natural crystal (quoted by the Handbook of Mineralogy). In this crystal's measurements, a, b and c should be those of about 8.35, 4.97 and 6.19 Å. They haven't been renamed to suit the calculated cell, which may name its axes otherwise, as may the papers.", "An index that is measured with visible or near-infrared light lies above its long-wavelength limit, and the more so the nearer the light is to the gap.", "Measured: refractive index 1.43 (monoclinic, at 589 nm, lower of two listed values)."], "ground_state": {"method": "r²SCAN", "program": "dft", "energy_above_hull_meV_per_atom": 0, "magnetic_order": "none"}, "notes_on_the_results": {"notes": ["The remaining notes are on the crystal's structure and ground state.", "Learned potentials relaxed some other structures of this formula and put them higher, and DFT didn't calculate them, so one may still be lower."]}, "run_times": {"this_property": ["HSE06 single point (12 atoms, 24 k-points): 7 s on 16 vCPUs (Intel Xeon).", "HSE06 DFPT permittivity and Born charges with their ground state (12 atoms, 24 k-points, further k-points of its own for the field's response): 24 s on 16 vCPUs (Intel Xeon).", "Together these used 8.3 vCPU-minutes."]}}